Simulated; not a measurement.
{"formula": "BaZrO3", "space_group": "I4/mcm", "property": "point defect", "of": {"defect": "interstitial Ba"}, "method": {"name": "r²SCAN supercell at one k-point, searched from several starting structures in PBEsol, relaxed in VASP, given its energies by single points in our DFT code, corrected for its size, and set against HSE06's band edges", "program": "VASP 6.6.1 for the supercells' structures, with our DFT code for their energies, our DFT code for the band edges and the permittivity, and pydefect 0.10.1 for the correction", "known_error": "This sort of defect wasn't checked systematically, but donors' levels deeper than 0.1 eV were 0.4 eV from measured ones on average, and anion vacancies' 0.6 eV; formation energies were 0.5 eV off for Schottky and Frenkel pairs, nearly all in halides, and a like calculation of neutral oxygen vacancies was 0.8 eV off. All those tests but the oxygen vacancies' had VASP's energies for the supercells, and not our DFT code's. The cells weren't relaxed again in our DFT code, which would usually change the energies only slightly."}, "notes": ["Charges from +2 to 0 were calculated, in a supercell of 60 atoms whose images lie 10.3 Å apart. There, at one mean-value k-point, away from Γ, VASP relaxed seven defect structures with PBEsol, and then, with r²SCAN, the best at each charge that the defect held. A relaxation stops, often at its first step in the second functional, once it is predicted to gain under 4 meV more in the first or 8 meV in the second, and that gain is counted. One that runs out of steps may have up to 50 meV left. The size correction (after Kumagai and Oba) uses a static permittivity of 53.", "Only its likeliest places were calculated, so a lower one may have been missed. Only the nearest neighbours are listed, so longer bonds may be left out. HSE06 often makes so wide a gap too narrow, by a few tenths of an eV or, in the widest, by over 2 eV, so levels may lie further from one edge or both than is given, and one just inside the true gap may be missed. The edges' error also passes into the formation energies of charged states, and of those with a shallow or localised carrier.", "The remaining notes are on the crystal's structure and ground state.", "The gap in r²SCAN is typically 20 to 30% too narrow, by our tests."], "caution": "Some of these results are doubtful; see the notes after them.", "values": {"host_band_gap_eV": 4.7, "stable_charges": null, "transition_levels": [{"charges": "+2/+1", "above_valence_band_eV": null, "below_conduction_band_eV": null}], "formation_energy_with_fermi_level_at_valence_band_top_eV": {"+2": -0.6, "+1": null}, "formation_energy_with_fermi_level_in_mid_gap_eV": 4.1, "growth_for_these_energies": {"favours_the_defect": "most", "chemical_potentials_from_elements_at_0_K_eV": {"Ba": 0.0}, "in_equilibrium_with": ["elemental Ba"]}, "opposite_growth": {"chemical_potentials_from_elements_at_0_K_eV": {"Ba": -5.65}, "in_equilibrium_with": ["O₂ gas at 1000 K and 1 bar", "solid ZrO₂ from the Materials Project"], "adds_to_formation_energy_eV": 5.65}}, "structure": {"cell": {"a": 5.946, "c": 8.412}, "sites": [["Ba", "4b", 0, 0.5, 0.25], ["Zr", "4c", 0, 0, 0], ["O", "4a", 0, 0, 0.25], ["O", "8h", 0.2429, 0.7429, 0]], "relaxed_in": "r²SCAN", "starting_structure": "a calculated one from the Materials Project"}, "ground_state": {"method": "r²SCAN", "program": "our DFT code", "energy_above_hull_meV_per_atom": 0, "magnetic_order": "none"}, "notes_on_the_results": {"notes": ["Aligned by the mean electrostatic potential, HSE06's valence-band top lies 0.72 eV below r²SCAN's, and its conduction-band bottom 0.28 eV above r²SCAN's, whose gap is 3.69 eV with the supercell's settings. Unless it is said below, a deep level stays put while those edges move, so its depth changes by that edge's shift.", "The formation energies and levels are from single points in our DFT code with r²SCAN, at the same k-point, on the structures that VASP relaxed: the perfect cell's and the defect's at charges of +2, +1 and 0. The elements' energies are our DFT code's too, as the chemical potentials are. The structures, the spins, the orbitals that decide which states count and the trapped electron's binding are VASP's. So are r²SCAN's own gap and band edges above.", "The level (+2/+1) isn't settled: at a charge of +1, the search for a trapped electron found only one that has at most a quarter of its orbital on any one atom, and whose depth this method can't give. Such a carrier can still be a small polaron that one atom shares with its neighbours. By r²SCAN or r²SCAN+rVV10, with the self-interaction taken out, most that we examined had over two thirds of their orbital on seven atoms. Whatever that state's energy, the charges +2 and 0 cross 4.45 eV above the valence-band top and 0.25 eV below the conduction-band bottom.", "At a charge of +2, it has 4 O at 2.45 Å and 1 Ba at 2.73 Å, and one Ba atom has moved 1.4 Å away from it. At a charge of 0, it has 4 O at 2.47 to 2.49 Å and 1 Ba at 2.79 Å, and one Ba atom has moved 1.1 Å away from it.", "No run was made at a negative charge, since the search stops where PBEsol shows no level of the defect's own for more electrons, so such a state isn't ruled out.", "These further numbers aren't settled. A state at a charge of +1 isn't counted, since a carrier might trap itself more deeply. If it is counted, then by r²SCAN's own states, at +2, +1 and 0, (+2/+1) lies 0.29 eV below the conduction-band bottom, and (+1/0) lies 0.20 eV below the conduction-band bottom. At a charge of +1 the search for a trapped electron found one that is bound by 0.50 eV, but only 21% of it lies on its leading atom. The distortion that traps the electron costs 0.67 eV, so that its light would peak at 3.53 eV.", "Whether a charge more negative than +1 is stable isn't known, since that turns on an energy that this method can't give.", "These numbers aren't settled, and are only for information. The charges that came out stable are +2 and 0. With the Fermi level at the valence-band top, the formation energy came out at 4.09 eV or less at a charge of +1 and 8.30 eV at 0. A bound isn't a run's energy, but that of the next charge with a weakly bound carrier added. Counted from the valence-band top, the runs put the level (+2/0) at 4.45 eV.", "O₂ is taken as no richer than at 1000 K and 1 bar, and all else is at 0 K. With the Fermi level less than 0.30 eV above the valence-band top its energy is below zero, so it would form until it had pushed the Fermi level back."]}, "run_times": {"this_property": ["Our DFT code, r²SCAN single point, 6 runs: from 7 s (10 atoms, 75 k-points) to 70 s (61 atoms, 1 k-point, spin-polarised, charged cell) on 4 vCPUs, summing to 3.4 min.", "Our DFT code, HSE06 single point (10 atoms, 75 k-points): 12 s on 16 vCPUs (AMD EPYC).", "Our DFT code, r²SCAN single point with band energies (10 atoms, 5×5×5 k-mesh, bands at 4 k-points): 5 s on 4 vCPUs (AMD EPYC).", "Our DFT code, r²SCAN DFPT Γ-point phonons, permittivity and Born charges with their ground state (10 atoms, 75 k-points, further k-points of its own for the field's response): 11 s on 16 vCPUs (AMD EPYC).", "pydefect, finite-size charge corrections, 13 runs: 1 to 4 s each on 4 vCPUs, summing to 34 s.", "Its runs, timed or not, include those on the perfect crystal, and any on an element, but not those behind its hull of competing phases."]}}